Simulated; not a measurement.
{"formula": "C4H6BCrF5N2", "space_group": "C2/c", "property": "magnetic ordering temperature, exchange couplings and magnons", "method": {"name": "r²SCAN+rVV10 fit to collinear orders' energies, with a classical Monte Carlo", "program": "The DFT code and UppASD 6.0.2", "known_error": "On insulators in our tests, it came within a quarter of the measured ordering temperature for 8 of 17, and was mostly too high."}, "notes": ["These values belong to the calculated collinear order, which may well not be the real one, and another order would have others.", "The couplings are from the energies of collinear orders, with the relaxed crystal held. 11 runs were made, in cells of up to 76 atoms. The k-meshes have 12 to 24 points.", "The Curie–Weiss temperature is much rougher than an ordering temperature, and can have the wrong sign where couplings compete.", "A coupling's neighbours are the number of such pairs that an atom of its first site has, on average.", "With the same couplings, quantum spins S would have mean-field and Curie–Weiss temperatures (S + 1)/S times as large as these classical ones.", "For Cr, Mn, Fe and Ni, r²SCAN's couplings are about 1.2 to 2.2 times too strong (judging by Alaei et al., arXiv:2504.15764). Classical spins order too low, which partly hides that in the temperature.", "The remaining notes are on the crystal's structure and ground state.", "Without a U, the gap in r²SCAN+rVV10 of a compound with moments on an open d shell can be several times too narrow.", "r²SCAN+rVV10 can choose the wrong magnetic order, or give one to a crystal that really has none."], "caution": "Some of these results are doubtful; see the notes after them.", "values": {"neel_temperature_K": null, "mean_field_temperature_K": 17, "curie_weiss_temperature_K": -17, "model_keeps_the_order": true, "magnon_bandwidth_meV": 2.3, "fastest_magnon_speed_km_per_s": 1.2, "mean_spins_with_what_they_induce_μB": {"Cr": 4.0}, "chief_couplings": [{"pair": "Cr–Cr", "distance_Å": 3.55, "neighbours": 2, "spins": "opposed", "J_meV": -2.22}, {"pair": "Cr–Cr", "distance_Å": 7.1, "neighbours": 2, "spins": "parallel", "J_meV": 0.04}]}, "structure": {"cell": {"a": 11.542, "b": 9.941, "c": 7.103, "beta": 91.32}, "sites": [["Cr", "4a", 0, 0, 0], ["B", "4e", 0, 0.3082, 0.25], ["C", "8f", 0.1668, 0.3239, 0.7541], ["C", "8f", 0.2423, 0.1089, 0.1421], ["N", "8f", 0.1666, 0.0581, 0.061], ["H", "8f", 0.0928, 0.3092, 0.8444], ["H", "8f", 0.141, 0.3844, 0.6323], ["H", "8f", 0.1985, 0.2261, 0.7082], ["F", "4e", 0, 0.9201, 0.25], ["F", "8f", 0.0503, 0.2247, 0.3918], ["F", "8f", 0.0865, 0.3867, 0.1732]], "relaxed_in": "r²SCAN+rVV10", "starting_structure": "a calculated one from the Open Quantum Materials Database"}, "ground_state": {"method": "r²SCAN+rVV10", "program": "dft", "energy_above_hull_meV_per_atom": 231, "magnetic_order": "antiferromagnetic"}, "notes_on_the_results": {"notes": ["They are fitted to E = −Σ J e·e over pairs of unit vectors, so a positive J favours parallel spins. There are 3 couplings, out to 7.6 Å, which take in those of longer bonds. Of the couplings, 1 is too small to tell from none, and taken as none. The fit misses the energies by 0.04 meV per spin, where those energies span 4.5 meV per spin.", "All of one atom's couplings add up to: Cr +4.51 meV. In such a sum each counts as positive where it favours this order. In the model, parallel spins lie 4.4 meV per spin above this order, with the structure held.", "In the model this order is stable against every small turn, so no spiral, canting or other order lies lower.", "In a classical Monte Carlo (UppASD) it orders at 0.63 K, against 17 K in mean field. Its couplings of over a twentieth of the strongest join the spins only into chains. The Monte Carlo's figure then rests on what little holds the order together, and on the shape of the sample that was simulated, so it isn't given as a value. Whether and where the real crystal orders would also depend on quantum fluctuations and on the anisotropy, which is left out.", "The magnons are from linear spin-wave theory without anisotropy. The long waves' speed in the slowest direction couldn't be settled."]}, "run_times": {"this_property": ["r²SCAN+rVV10 single point, 11 runs (spin-polarised): from 7 s (38 atoms, 24 k-points) to 25 s (76 atoms, 12 k-points) on 16 vCPUs (AMD EPYC), summing to 3.3 min.", "UppASD, classical Heisenberg Monte Carlo temperature scan with the model's ground state and spin waves (2 spins and 4 couplings per cell, supercells of some thousands of spins): 19 s on 16 vCPUs (Intel Xeon).", "Together these used 58 vCPU-minutes."]}}